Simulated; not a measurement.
{"formula": "LuSBr", "space_group": "Pmmn", "property": "infrared spectrum", "method": {"name": "r²SCAN+rVV10, from the harmonic vibrations at Γ and the Born charges, with the response to a field in r²SCAN", "program": "dft", "known_error": "In our tests of r²SCAN on 200 measured infrared and Raman lines of 41 crystals, half of the frequencies were within 1.6% and nine in ten within 7%, soft ones worst, but no intensity was compared with a measurement."}, "notes": ["By symmetry, the optical modes are 3Ag + 3B2g + 3B3g, seen in Raman spectra alone; and 2B1u + 2B2u + 2B3u, seen in infrared spectra alone.", "Only a few kinds of bond are examined in naming a mode's motion, so it may also stretch others.", "The lines are at their harmonic, transverse frequencies. Stability away from Γ wasn't calculated. Intensities are areas, averaged over directions and for a mole of the formula as it's written. A relative one has the largest as 100, and is null where symmetry forbids the line. Brackets give the direction of the field that is absorbed. Only the main shares of the kinetic energy are given.", "The remaining notes are on the crystal's structure and ground state.", "The gap in r²SCAN+rVV10 is typically 20 to 30% too narrow, by our tests."], "caution": "The crystal's structure or ground state is in some doubt; see the notes after the results.", "values": {"infrared_active_lines": 6, "strongest_line_cm-1": 250, "its_intensity_km_per_mol": 460, "total_intensity_km_per_mol": 860, "highest_polar_longitudinal_frequency_cm-1": 348, "lines": [{"frequency_cm-1": 54, "symmetry": "B2u (∥ b)", "relative_intensity": 3, "raman_active": false, "kinetic_energy": "Br 72%, Lu 26%"}, {"frequency_cm-1": 63, "symmetry": "B2g", "relative_intensity": null, "raman_active": true, "kinetic_energy": "Lu 71%, Br 26%"}, {"frequency_cm-1": 71, "symmetry": "B3g", "relative_intensity": null, "raman_active": true, "kinetic_energy": "Br 98%"}, {"frequency_cm-1": 76, "symmetry": "Ag", "relative_intensity": null, "raman_active": true, "kinetic_energy": "Lu 59%, Br 35%"}, {"frequency_cm-1": 85, "symmetry": "B3g", "relative_intensity": null, "raman_active": true, "kinetic_energy": "Lu 95%"}, {"frequency_cm-1": 127, "symmetry": "B3u (∥ a)", "relative_intensity": 22, "raman_active": false, "kinetic_energy": "Br 70%, Lu 30%", "motion": "stretches Lu–Br"}, {"frequency_cm-1": 135, "symmetry": "B2g", "relative_intensity": null, "raman_active": true, "kinetic_energy": "Br 73%, Lu 26%", "motion": "stretches Lu–Br"}, {"frequency_cm-1": 169, "symmetry": "B1u (∥ c)", "relative_intensity": 8, "raman_active": false, "kinetic_energy": "Br 71%, Lu 28%", "motion": "stretches Lu–Br"}, {"frequency_cm-1": 191, "symmetry": "Ag", "relative_intensity": null, "raman_active": true, "kinetic_energy": "Br 65%, Lu 34%", "motion": "stretches Lu–Br"}, {"frequency_cm-1": 197, "symmetry": "B3u (∥ a)", "relative_intensity": 40, "raman_active": false, "kinetic_energy": "S 89%", "motion": "stretches Lu–S"}, {"frequency_cm-1": 229, "symmetry": "B2g", "relative_intensity": null, "raman_active": true, "kinetic_energy": "S 97%", "motion": "stretches Lu–S"}, {"frequency_cm-1": 234, "symmetry": "Ag", "relative_intensity": null, "raman_active": true, "kinetic_energy": "S 93%", "motion": "stretches Lu–S"}, {"frequency_cm-1": 250, "symmetry": "B2u (∥ b)", "relative_intensity": 100, "raman_active": false, "kinetic_energy": "S 87%", "motion": "stretches Lu–S"}, {"frequency_cm-1": 256, "symmetry": "B1u (∥ c)", "relative_intensity": 14, "raman_active": false, "kinetic_energy": "S 88%", "motion": "stretches Lu–S"}, {"frequency_cm-1": 328, "symmetry": "B3g", "relative_intensity": null, "raman_active": true, "kinetic_energy": "S 97%", "motion": "stretches Lu–S"}]}, "structure": {"origin_choice": 2, "cell": {"a": 3.928, "b": 5.26, "c": 7.991}, "sites": [["Lu", "2a", 0.25, 0.25, 0.1355], ["S", "2b", 0.25, 0.75, 0.0922], ["Br", "2b", 0.25, 0.75, 0.6246]], "relaxed_in": "r²SCAN+rVV10", "starting_structure": "a calculated one from the Materials Project"}, "ground_state": {"method": "r²SCAN+rVV10", "program": "dft", "energy_above_hull_meV_per_atom": 0, "magnetic_order": "none"}, "notes_on_the_results": {"notes": ["The Born charges, as means over directions and each element's atoms, are 3.56 for Lu, −2.33 for S and −1.22 for Br. A line's dipole needn't follow from the mean Born charges, since their principal values run from 2.53 to 4.08 for Lu, from −3.52 to −1.26 for S and from −1.83 to −0.56 for Br.", "The remaining notes are on the crystal's structure and ground state.", "Learned potentials relaxed some other structures of this formula and put them higher, and DFT didn't calculate them, so one may still be lower."]}, "run_times": {"this_property": ["r²SCAN+rVV10 finite-difference Γ-point phonons with their ground state (6 atoms, 48 k-points): 16 s on 16 vCPUs (AMD EPYC).", "r²SCAN DFPT permittivity and Born charges with their ground state (6 atoms, 48 k-points, further k-points of its own for the field's response): 44 s on 4 vCPUs (AMD EPYC).", "Together these used 7.2 vCPU-minutes."]}}